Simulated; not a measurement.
{"formula": "MgCoNiAl", "space_group": "F-43m", "property": "Bader charges", "method": {"name": "r²SCAN, with Bader's analysis of the density", "program": "our DFT code", "known_error": "In our tests on over 100 crystals, our DFT code's and VASP's mean charges of an element differed by 0.01 e in the median, and by about 0.3 e at most, in perchlorates, where our DFT code's match a calculation with all the electrons."}, "notes": ["A Bader charge is not an oxidation state: in a salt it's usually smaller, and in an alloy it also counts how the atoms share the space.", "Our own script averages the atoms' charges, and gives any maximum of the density on a bond between two like atoms of a non-metal or metalloid to those atoms.", "Electrons between the atoms, as in an electride, count as an atom's unless the density has a maximum there.", "The remaining notes are on the crystal's structure and ground state.", "r²SCAN puts the magnetic metals Cr, Fe and Co too low in energy beside many of their compounds, so one that has been made can seem unstable, most of all where that element is among its competing phases.", "r²SCAN can give a metal moments that are too large, or that the real one lacks, and can choose the wrong order."], "structure": {"cell": {"a": 5.854}, "sites": [["Mg", "4a", 0, 0, 0], ["Co", "4c", 0.25, 0.25, 0.25], ["Ni", "4d", 0.75, 0.75, 0.75], ["Al", "4b", 0.5, 0.5, 0.5]], "relaxed_in": "r²SCAN", "starting_structure": "a calculated one from the Open Quantum Materials Database"}, "values": {"mean_charges_e": {"Mg": 1.59, "Co": -1.43, "Ni": -1.62, "Al": 1.46}, "mean_basin_volumes_Å3": {"Mg": 4.8, "Co": 18.6, "Ni": 18.8, "Al": 7.9}}, "ground_state": {"method": "r²SCAN", "program": "our DFT code", "energy_above_hull_meV_per_atom": 83, "magnetic_order": "antiferromagnetic"}, "run_times": {"this_property": ["Our DFT code, r²SCAN single point with Bader charges (8 atoms, 2,048 k-points, spin-polarised): 2.0 min on 16 vCPUs (Intel Xeon)."]}}